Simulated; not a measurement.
{"formula": "Na2UGeO6", "space_group": "P4_2/m", "property": "Bader charges", "method": {"name": "r²SCAN, with Bader's analysis of the density", "program": "our DFT code", "known_error": "In our tests on over 100 crystals, our DFT code's and VASP's mean charges of an element differed by 0.01 e in the median, and by about 0.3 e at most, in perchlorates, where our DFT code's match a calculation with all the electrons."}, "notes": ["Sites are numbered by element in the order of the structure's list, and are given only where an element's atoms differ by 0.05 e or more.", "A Bader charge is not an oxidation state: in a salt it's usually smaller, and in an alloy it also counts how the atoms share the space.", "Our own script averages the atoms' charges, and gives any maximum of the density on a bond between two like atoms of a non-metal or metalloid to those atoms.", "The values leave out spin–orbit coupling.", "The remaining notes are on the crystal's structure and ground state.", "Where empty 5f levels set the gap, that in r²SCAN can be far narrower than a hybrid functional's, and we haven't tested it against measurement.", "With spin–orbit coupling a gap in r²SCAN is usually too narrow, so it needn't be nearer the real one than the gap without."], "structure": {"cell": {"a": 5.394, "c": 9.616}, "sites": [["Na", "2c", 0, 0.5, 0], ["Na", "2e", 0, 0, 0.25], ["U", "2d", 0, 0.5, 0.5], ["Ge", "2f", 0.5, 0.5, 0.25], ["O", "4j", 0.2002, 0.1595, 0], ["O", "8k", 0.2698, 0.341, 0.345]], "relaxed_in": "r²SCAN", "starting_structure": "a calculated one from the Open Quantum Materials Database"}, "values": {"mean_charges_e": {"Na": 0.9, "U": 3.05, "Ge": 2.43, "O": -1.21}, "charges_of_unlike_sites_e": {"O1": -1.05, "O2": -1.29}, "mean_basin_volumes_Å3": {"Na": 8.9, "U": 14.7, "Ge": 8.0, "O": 16.6}}, "ground_state": {"method": "r²SCAN", "program": "our DFT code", "energy_above_hull_meV_per_atom": 0, "magnetic_order": "none"}, "run_times": {"this_property": ["Our DFT code, r²SCAN single point with Bader charges (20 atoms, 128 k-points): 16 s on 4 vCPUs (AMD EPYC)."]}}